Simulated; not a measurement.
{"formula": "Mn4GaAl3", "space_group": "Pmmm", "property": "magnetocrystalline anisotropy and orbital moments", "method": {"name": "r²SCAN with spin–orbit coupling, in the projected form, by second variation, summed by tetrahedra", "program": "dft", "known_error": "On 20 ferromagnetic metals in our tests, given their measured structures and orders, it had the measured easy direction for 16 and the anisotropy constant within a factor of two for 10, but another order can reverse its sign. r²SCAN has no unique form for spins that can tilt. On 60 random magnets with small cells, in the DFT code but with smearing, older PAW data and coarser k-meshes, the spin–orbit part in its multicollinear form, which we trust less, differed from the projected form's by a median of 21%, and had the other sign for 6. In the projected form, second variation came within 10% of self-consistent runs for 56 of the 58 of those that had both."}, "notes": ["The anisotropy is for 0 K, and includes the dipolar energy. We haven't tested the orbital moments against measurements.", "The remaining notes are on the crystal's structure and ground state.", "r²SCAN can give a metal moments that are too large, or that the real one lacks, and can choose the wrong order.", "r²SCAN's large moments on Mn made several metals' volumes over 5% too large in our tests."], "caution": "The crystal's structure or ground state is in some doubt; see the notes after the results.", "values": {"anisotropy_constant_MJ_per_m3": 0.01, "anisotropy_energy_meV_per_magnetic_atom": 0.0018, "easy_axis": "c", "hard_axis": "a", "direction_is_clear_of_the_k_point_error": false, "orbital_moments_μB": {"spins along c": {"Mn1": 0.011, "Mn2": 0.011, "Mn3": 0.011}, "spins along b": {"Mn1": 0.011, "Mn2": 0.011, "Mn3": 0.011}}}, "structure": {"cell": {"a": 3.614, "b": 3.927, "c": 7.858}, "sites": [["Mn", "1a", 0, 0, 0], ["Mn", "1c", 0, 0, 0.5], ["Mn", "2r", 0, 0.5, 0.2491], ["Ga", "1f", 0.5, 0.5, 0], ["Al", "1h", 0.5, 0.5, 0.5], ["Al", "2s", 0.5, 0, 0.252]], "relaxed_in": "r²SCAN", "starting_structure": "a calculated one from the Alexandria database"}, "ground_state": {"method": "r²SCAN", "program": "dft", "energy_above_hull_meV_per_atom": 0, "magnetic_order": "antiferromagnetic"}, "notes_on_the_results": {"notes": ["In the calculated order, spins are parallel out to 2.78 Å, and opposed in all of the Mn1–Mn1 pairs at 3.61 Å and in all of the Mn2–Mn2 pairs at 3.61 Å. An element's sites are numbered as they come in the structure. The real crystal's pattern can be another.", "Spin–orbit coupling is added to the collinear state by second variation. In r²SCAN the spin moments within atomic spheres are Mn1 ±3.30, Mn2 ±3.18, Mn3 ±3.24 μB.", "The easiest direction comes out as c. Spins along b cost 0.0018 meV per magnetic atom more, and along a, the hardest, 0.0502. The barrier between the first two is K = 0.0102 MJ/m³, to within about 0.0097 from the k-points and how they are summed. K is too near its error, so which direction is easier isn't settled.", "In meV per magnetic atom, the energy along b less that along c is made of +0.0016 from spin–orbit coupling in second variation with smearing, +0.0002 from removing the smearing and +0.0000 from the dipolar fields between the atoms (without a sample's shape). Half the change in each element's spin–orbit energy is Mn +0.0008, Ga +0.0009, Al −0.0001. That splits what two elements cause together equally between them, and would add up to the first part if second order were exact.", "Orbital moments are means over a site's atoms, projected on orthogonalised (Löwdin) atomic orbitals, in second variation, and positive where parallel to the atom's spin.", "The dipolar part is summed over the spin density of the run without spin–orbit coupling. It leaves out each atom's field on itself, taking an atom to be all the points that lie nearest to it.", "In its projected form, r²SCAN sees the spin density only along the direction that is being tested, so a tilt of the spins away from that direction has no exchange field.", "The finest k-mesh has 2,000 points. The directions' energies are summed on it by tetrahedra, which have no smearing but converge more slowly with the k-mesh. The density, the spin and orbital moments and the elements' shares have a Gaussian smearing of 0.1 eV. The PAW data and the cutoff, of 528 eV, are the defaults of the DFT code.", "The remaining notes are on the crystal's structure and ground state.", "Against the structure on which the magnetic orders were first compared, the lowest one's relaxation strains the crystal by up to 2.9%."]}, "run_times": {"this_property": ["r²SCAN single point (16 atoms, 250 k-points, spin-polarised): 12 s on 8 vCPUs (Intel Xeon).", "NumPy and SciPy, dipolar sum over the spin density: 3 s on 8 vCPUs (Intel Xeon).", "r²SCAN single point with force-theorem magnetic anisotropy, continued from the converged state (16 atoms, 250 k-points, 2,000-point k-mesh for the non-self-consistent bands, spin-polarised): 3.6 min on 8 vCPUs (Intel Xeon).", "Together these used 31 vCPU-minutes."]}}